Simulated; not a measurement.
{"formula": "SrCa8As6", "space_group": "R-3", "property": "point defect", "of": {"defect": "As vacancy"}, "method": {"name": "DD-RSH-CAM supercell at one k-point, with the atoms held where r²SCAN+rVV10 left them after a search in PBEsol, and corrected for its size", "program": "VASP 6.6.1, with our DFT code for the band gap and the permittivities, and pydefect 0.10.1 for the correction", "known_error": "Seven anion vacancies' levels were 0.2 eV from measured ones on average."}, "notes": ["Charges from +3 to +1 were calculated, in a supercell of 60 atoms whose images lie 12.0 Å apart. There, at one mean-value k-point, away from Γ, VASP relaxed six defect structures with PBEsol, and then, with r²SCAN+rVV10, the best at each charge that the defect held. A relaxation stops, often at its first step in the second functional, once it is predicted to gain under 4 meV more in the first or 8 meV in the second, and that gain is counted. One that runs out of steps may have up to 50 meV left. The size correction (after Kumagai and Oba) uses a static permittivity of 12.7 to 16.7 by axis.", "The remaining notes are on the crystal's structure and ground state.", "The gap in r²SCAN+rVV10 is typically 20 to 30% too narrow, by our tests."], "caution": "Some of these results are doubtful; see the notes after them.", "structure": {"cell": {"a": 8.282, "c": 21.805}, "sites": [["Sr", "3a", 0, 0, 0], ["Ca", "6c", 0, 0, 0.333], ["Ca", "18f", 0.0006, 0.335, 0.7816], ["As", "18f", 0.0008, 0.3375, 0.9224]], "relaxed_in": "r²SCAN+rVV10", "starting_structure": "a calculated one from the Alexandria database"}, "values": {"host_band_gap_eV": 2.33, "stable_charges": [2, 1, 0], "further_charges_may_be_stable": true, "transition_levels": [{"charges": "+2/+1", "above_valence_band_eV": 0.78, "below_conduction_band_eV": 1.55}, {"charges": "+1/0", "above_valence_band_eV": null, "below_conduction_band_eV": null}]}, "ground_state": {"method": "r²SCAN+rVV10", "program": "our DFT code", "energy_above_hull_meV_per_atom": 20, "magnetic_order": "none"}, "notes_on_the_results": {"notes": ["VASP then ran DD-RSH-CAM on three of the defect's structures and on the perfect cell, with the atoms held. Those are the states that were stable in r²SCAN or might become so, and the hybrid hasn't tested any other charge. The valence-band top is the perfect cell's highest level, moved by r²SCAN's step from its k-point to the true top, and the gap of 2.3 eV is DD-RSH-CAM's by our DFT code. DD-RSH-CAM's share of exact exchange falls from 100% at short range to 15% at long range, which is the inverse of the crystal's electronic permittivity, and is half way between at 0.4 Å.", "As the Fermi level rises through the gap, the defect's charge goes from +2 to +1, then 0. (+2/+1) lies 0.78 eV above the valence-band top and 1.55 eV below the conduction-band bottom. (+1/0) isn't settled: at a charge of 0, its electron might trap itself in so polar a crystal, and no distortion that would trap it was calculated. It isn't known whether the defect can turn negative.", "Counting from the valence-band top, the study from r²SCAN+rVV10's energies, in HSE06's gap of 2.0 eV, has (+2/+1) at 0.65 eV; (+1/0) not settled. That puts (+2/+1) 1.39 eV below HSE06's conduction-band bottom.", "At a charge of +2, with one unpaired electron and 50% of the atoms' spin on three Ca and three As, its 6 nearest Ca (at first 2.86 to 3.23 Å away) move by up to 0.8 Å outwards and 0.1 Å inwards, and its nearest Sr (at first 3.27 Å away) moves about 0.15 Å outwards. At a charge of +1, its 6 nearest Ca (at first 2.86 to 3.23 Å away) move by up to 0.6 Å outwards and 0.2 Å inwards, and its nearest Sr (at first 3.27 Å away) moves about 0.1 Å outwards."]}, "run_times": {"this_property": ["Our DFT code, r²SCAN DFPT permittivity and Born charges with their ground state (15 atoms, 50 k-points, further k-points of its own for the field's response): 25 s on 16 vCPUs (AMD EPYC).", "Our DFT code, RPA@r²SCAN dielectric matrix at one q-point with its ground state (15 atoms, 1 k-point, 1,801 empty bands, 150 eV screening cutoff): 1.8 min on 16 vCPUs (Intel Xeon).", "Our DFT code, DD-RSH-CAM single point (15 atoms, 3×3×3 k-mesh): 95 s on 16 vCPUs (Intel Xeon).", "Our DFT code, DD-RSH-CAM's screened stand-in single point with band energies (15 atoms, 3×3×3 k-mesh, bands at 4 k-points): 2.5 min on 16 vCPUs (Intel Xeon).", "Our DFT code, r²SCAN single point, 2 runs (15 atoms): 11 s (3×3×3 k-mesh) and 18 s (98 k-points) on 4 vCPUs (AMD EPYC).", "Our DFT code, r²SCAN single point with band energies, 2 runs (15 atoms, 3×3×3 k-mesh): 10 s (bands at 31 k-points) and 11 s (bands at 44 k-points) on 16 vCPUs (AMD EPYC).", "Our DFT code, r²SCAN single point with band energies (15 atoms, 3×3×3 k-mesh, bands at 7 k-points): 15 s on 4 vCPUs (AMD EPYC).", "Our DFT code, HSE06 single point with band energies (15 atoms, 3×3×3 k-mesh, bands at 4 k-points): 1.8 min on 16 vCPUs (AMD EPYC).", "Our DFT code, r²SCAN single point with band energies (15 atoms, 4×4×4 k-mesh, bands at 4 k-points): 9 s on 4 vCPUs (AMD EPYC).", "Our DFT code, r²SCAN DFPT Γ-point phonons, permittivity and Born charges with their ground state (15 atoms, 50 k-points, further k-points of its own for the field's response): 70 s on 16 vCPUs (Intel Xeon).", "pydefect, finite-size charge corrections, 12 runs: 2 to 3 s each on 4 vCPUs (AMD EPYC), summing to 31 s.", "Its runs, timed or not, include those on the perfect crystal, and the semilocal search for the defect's structures."]}}